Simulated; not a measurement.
{"title": "Selective deposition: RuO₄ [ruthenium tetroxide] on a layer of the inhibitor pyridine on bare Ru(0001)", "layer": {"each_molecule_binds_by": "pyridine → C₅H₄N* + ½ H₂", "molecules_in_the_full_cell": 8, "molecules_per_nm2": 5.1, "note": "The layer is taken as given here, whether or not it would form and last at a process's temperature."}, "notation": "A star marks what is bound to the surface, and an inhibitor's group is written as its formula in square brackets.", "series": [{"series": "Selective deposition: RuO₄ [ruthenium tetroxide] on a layer of pyridine on each surface", "what_changes": "the surface"}, {"series": "Selective deposition: each precursor on a layer of pyridine on bare Ru(0001)", "what_changes": "the precursor"}, {"series": "Selective deposition: RuO₄ [ruthenium tetroxide] on a layer of each inhibitor on bare Ru(0001)", "what_changes": "the inhibitor"}], "method": {"slab": "The slab was cut from the bulk crystal, with 4 atomic layers. The lowest 2 are held at the bulk's places. Its pattern was then repeated in a wider cell. Learned potentials proposed the layer's packing. For this record DFT relaxed all but the 50 held atoms of the slab's 180 (Ru₁₀₀C₄₀H₃₂N₈), in a periodic cell of 13.49 by 13.49 Å at 120° (1.57 nm²) that is 27.5 Å high. Those atoms and that height are the full layer's.", "dft": "Plane-wave PAW DFT, with a cutoff of 540 eV (around which the plane waves fade out), a 2×2 mesh of k-points shifted from Γ by 0.5 and 0.5 of a step, Gaussian smearing of 0.2 eV and a dipole correction. Each gas is one molecule in a box, at the same cutoff. Structures were converged on r²SCAN+rVV10's own forces, to 0.05 eV/Å, or at worst 0.1, unless a doubt says otherwise, by our optimiser, in which a learned potential only chooses the next point. Each energy is then a single point with a search for lower electronic states, magnetic ones included. The values in optB88-vdW and rev-vdW-DF2 are such single points on r²SCAN+rVV10's structures, and not those methods' own minima or saddles.", "search": "The structures were proposed by the potential PET-MAD (PET-MAD-S 1.6, learned from r²SCAN without spin), with D3(BJ) added. For binding, the whole precursor was dropped on the layer from up to 30 starts, and the lowest were briefly annealed with the layer. A reaction's own start counts as bound too, unless the potential's way in to it has a hump that would hinder it. A lower start behind such a hump is noted, or listed as a reaction if it binds by over 1.8 eV. Each search's energies count from the lowest, in DFT, of a few forms of the layer alone, among them any lower one that it had itself made. These reactions were searched, unless a note says otherwise: the sort that is fastest on the clean face and up to two others, at the roomiest places that the layer leaves, and the likeliest of a few sorts of attack on the inhibitor. For each, the precursor was lowered into the layer from up to 30 starts, held with its bonds half made, and annealed. The lowest structures were climbed to saddles, or scanned along those bonds. Where the top was low, the precursor was also drawn back out by stages, to look for a higher point on its way in. DFT then converged the best path's top and its products, but didn't follow the path between them. A saddle has a negative curvature in DFT along the reacting bonds, and may have soft unstable motions besides. Where none was reached, the top is a structure that springs held, without the springs' energy, which can lie above or below the true saddle. Where the way in has a top too, the values are for the one whose free energy at 500 K is estimated to be higher, and each rate takes whichever is higher by its own method and temperature. A second learned potential also annealed some of the best structures, and its structure is used where DFT found that clearly lower. A lower pose or path, or another reaction altogether, may exist.", "warnings": "The optimiser's points go through the program's interface for dynamics, which can warn of a trajectory's energy whenever the search jumps to an unrelated structure. A real change of electronic state at a given structure shows against its single point, and is then listed as a doubt.", "states": "All of these are r²SCAN+rVV10's, unless a key names another method. An atom's number is its place in the cell, and a bonded neighbour is any atom within about 1.3 times the sum of the covalent radii, which at a saddle can be a mere contact. Energies count from the surface before the step, with any arriving gas far away. Atoms' moments are Hirshfeld's. The dipole is the whole cell's, and is positive where its positive end is on top. The room above a site is the mean distance to the inhibitors' nearest heavy atom from points 1.5, 3 and 4.5 Å above it, each counted up to 6 Å. Positions are those of the precursor and the atoms that hold it, with the vacuum along +z.", "rates": "Rates are by transition-state theory, from each named method's energies on r²SCAN+rVV10's structures, with a value for each temperature. The spread is the range of the methods' logarithms. rev-vdW-DF2 and optB88-vdW are close kin, so their agreement shows little. Gases are ideal, with their translation, rigid rotation, symmetry number and spin. Vibrations from the clean face are r²SCAN+rVV10's harmonic ones for the same sort of state without the inhibitor, so they leave out any entropy that crowding takes. Estimated vibrations come from a rule of ours, which turns a gas's rigid motions into soft vibrations and is fitted to calculated ones, so their prefactors are only typical ones. On 919 calculated states, most of them outside that fit, it misses the free energy's thermal part by 12% on average (about 13-fold in a rate at 280 °C), and by far more with bulky ligands, so it's shifted to match a like calculated state where there is one. Every site is taken to cover 0.2 nm², to match the calculated one, to ignore its neighbours and to trap each molecule that strikes it while it's empty. Desorption follows from that by detailed balance. “At once” marks a constant over kT/h, about 10¹³ s⁻¹, where this theory fails and no spread is given. A reaction's rate is how fast an unreacted site is converted for good, if that were its only reaction. A product can fall back until its by-product leaves, or until a further step uses it up, which is assumed to take a second. Only the time that a site spends unreacted is counted, unless a reaction's note says otherwise, so a rate can exceed that step's. The rate includes the wait for a molecule, so it can't exceed the collisions, and methods that all reach that limit may still differ on the barrier. Tunnelling, other conformers and a weakly bound molecule's free gliding are left out, so the spread isn't the whole error. These are single steps on an ideal face, and not rates of growth."}, "known_errors": ["This method's transition states missed our check against measurements: r²SCAN+rVV10 put 18 of 19, mostly of small molecules on silicon and metals, lower against the gas than experiments do, and was off by 0.38 eV on average (76% of their mean size, or 3.7 decades in a rate at 250 °C), and rev-vdW-DF2 by 0.30 eV (59%). A second check judged r²SCAN+rVV10's mean errors by pass marks that we fixed beforehand. Its measurements are mostly of small molecules, and its desorptions mostly of weakly bound ones, near 200 K. The 55 free-energy barriers to desorption from metals were 22% off, mostly too high, which passes, but is no better than guessing one value for all (rev-vdW-DF2 was 30% off, mostly too low, and misses). Without Au and Ag r²SCAN+rVV10's error is 32%, which would miss. The 31 on bare oxides and graphite were 18% off, which passes (rev-vdW-DF2 was 29% off, and misses). The 20 prefactors of desorption were 1.5 decades off, mostly too high, which only just passes, but is no better than guessing one value for all. The 16 free-energy barriers to a first reaction on metals were 26% off, mostly too low, which misses (rev-vdW-DF2 was 26% off, mostly too low, and misses). The 14 free-energy barriers to a layer's decomposition on metals were 51% off, mostly too high, which misses, and is no better than guessing one value for all (rev-vdW-DF2 was 50% off, and misses). The worst was four times too high, in a perfect layer that left its fragments no free site, and 3 more layers gave no value. The 10 chances that a precursor reacts at a collision were 4.2 decades off, too high in 8, which misses, and is no better than guessing one value for all (rev-vdW-DF2 was 4.0 decades off, too high in 8, and misses). About half of those references are our estimates from the dose that saturates a face, whereas the calculation is for its best site. The 12 chances that H₂ or CH₄ reacts at a collision with a metal were 1.6 decades off, too high in 12, which passes (rev-vdW-DF2 was 1.0 decades off, too high in 10, and passes). The 43 full layers' densities were 27% off, which misses. On metals the outcome was right for 42 of 43 molecules that react on heating, and 18 of 27 that leave whole, which misses. Another 5 of its slowest cases hadn't ended. No rate was checked for a precursor of Mo, Ru or Hf, on a native oxide, or for any precursor on a layer.", "The layer is one packing in a small periodic cell, on an ideal slab, and a missing molecule repeats in every cell. A real layer has a range of gaps, and boundaries and dirt, and can spread aside to make room. A co-reactant can also change it, as by hydrolysing a silane's remaining ligands. So these numbers don't say whether a real film grows. No barrier in a layer has been checked against a measurement.", "Forty cases on layers were searched again, from another seed and with twice the effort. In r²SCAN+rVV10, 76 bound states moved by 0.06 eV on average (5% of the binding), and three were lower by 0.2 to 0.9 eV. 126 reactions' tops moved by 0.15 eV (13% of their mean distance from the gas's level): 12 were lower by 0.2 to 1.3 eV, and 14 higher by 0.2 to 1.0. So the fastest rate at 250 °C moved over a hundredfold on 17 of 75 faces. Both searches share their potentials and their rules for sites, and can miss the same path.", "Outside the rates, energies are electronic ones, extrapolated to no smearing, with no zero-point, thermal or entropy terms and no spin–orbit coupling. They hold for this slab and coverage, and the slab's size wasn't varied for this case.", "These are calculated steps on ideal slabs, and no forecast of whether or where a film grows, even where the methods agree. A rule that we built on such steps called 22 of 50 published cases of selective deposition rightly (44%), where always saying “no selectivity” gets 25."], "on_the_full_layer": {"the_layer_alone": {"room_above_the_roomiest_site_Å": 2.3, "work_function_eV": 2.64, "dipole_e_Å": 2.17}, "binding": {"doubts": ["Some of these results are doubtful; see the notes after them."], "value": {"quantity": "adsorption energy of the whole precursor, which is negative where it binds", "eV": {"r²SCAN+rVV10": -1.54, "optB88-vdW": -1.54, "rev-vdW-DF2": -1.37}, "agreement": "The slab's 3 methods with dispersion agree on the sign, and span 0.17 eV, or 11% of r²SCAN+rVV10's value."}, "held_by": "the charge that it has traded with the surface, with no bond or hydrogen bond, going by distances", "shortest_distances_Å": {"its O to an inhibitor's H": 2.15}, "height_of_its_Ru_above_the_undisturbed_layer's_highest_heavy_atom_Å": 2.6, "bader_charge_of_the_bound_molecule_e": -0.78, "notes_on_the_results": {"doubts": ["The whole precursor binds more strongly once it has entered between the inhibitors, which is listed as a reaction.", "The bound precursor is partly or wholly an ion, with no bond to the face or the layer. Such ions repel, so this binding holds only for about one to a cell, and doesn't show that they would fill the sites. No hybrid checked that transfer of charge, which semilocal functionals tend to overstate."]}}, "reactions": [{"sort": "scission of its Ru–O bond", "equation": "RuO₄ → RuO₃* + O*"}, {"sort": "an attack at a C–H bond of the inhibitor's, whose carbon is bonded to C", "equation": "[C₅H₃N]H* + RuO₄ → [C₅H₃N]ORuO₂(OH)*", "outcome": "DFT converged a saddle, which in the learned potential leads from the whole precursor to the products. On the way in between the inhibitors, the potential found no hump that lay above both its own top of the reaction and a level 1.1 eV under the gas.", "values": [{"quantity": "energy of the saddle, from the layer and the gas apart", "eV": {"r²SCAN+rVV10": -0.63, "optB88-vdW": -0.61, "rev-vdW-DF2": -0.47}, "agreement": "The slab's 3 methods with dispersion agree on the sign, and span 0.16 eV, or 25% of r²SCAN+rVV10's value."}, {"quantity": "barrier, from the bound precursor to the saddle", "eV": {"r²SCAN+rVV10": 0.91, "optB88-vdW": 0.94, "rev-vdW-DF2": 0.9}, "agreement": "The slab's 3 methods with dispersion span 0.04 eV, or 4% of r²SCAN+rVV10's value."}, {"quantity": "reaction energy with all the products on the surface, from the layer and the gas apart", "eV": {"r²SCAN+rVV10": -2.49, "optB88-vdW": -2.19, "rev-vdW-DF2": -2.02}, "agreement": "The slab's 3 methods with dispersion agree on the sign, and span 0.47 eV, or 19% of r²SCAN+rVV10's value."}], "states": [{"state": "the reaction's top", "energy_eV": -0.63, "lengths_Å": {"H107–O182": 1.91, "C101–O183": 1.69, "C101–H107": 1.1}, "height_of_its_Ru_above_the_undisturbed_layer's_highest_heavy_atom_Å": 2.4, "bonded_neighbours_Å": {"C101": "H107 1.10, C106 1.44, C102 1.44, O183 1.69", "H107": "C101 1.10", "O182": "Ru181 1.75", "O183": "C101 1.69, Ru181 1.83"}, "bader_charges_e": {"C101": 0.2, "H107": 0.1, "O182": -0.78, "O183": -0.81}, "moments_muB": {"cell": 0.96, "C101": 0.02, "H107": 0.0, "O182": 0.26, "O183": 0.03}, "work_function_eV": 4.45, "dipole_e_Å": 0.59}, {"state": "the products on the surface", "energy_eV": -2.49, "lengths_Å": {"H107–O182": 0.97, "C101–O183": 1.33, "C101–H107": 3.42}, "height_of_its_Ru_above_the_undisturbed_layer's_highest_heavy_atom_Å": 2.1, "bonded_neighbours_Å": {"C101": "O183 1.33, C106 1.40, C102 1.41", "H107": "O182 0.97", "O182": "H107 0.97, Ru181 1.90", "O183": "C101 1.33, Ru181 1.95"}, "bader_charges_e": {"C101": 0.65, "H107": 0.54, "O182": -1.0, "O183": -1.13}, "moments_muB": {"cell": 0.8, "C101": 0.0, "H107": 0.0, "O182": 0.0, "O183": 0.0}, "work_function_eV": 4.21, "dipole_e_Å": 0.8}], "positions_Å": {"the reaction's top": "C101 6.01 6.46 16.58; C102 5.13 5.31 16.52; C106 6.22 7.10 15.31; H107 6.89 6.38 17.23; Ru181 6.10 8.13 19.10; O182 7.51 7.12 18.88; O183 5.26 7.61 17.56; O184 5.15 7.69 20.44; O185 6.52 9.80 18.98"}}, {"sort": "the whole precursor's entry between the inhibitors, to bind there", "equation": "RuO₄ → RuO₄*, between the inhibitors"}], "note_on_the_rates": "They have each molecule wait as the bound ion, whose coverage isn't known. For the gas meeting an empty site, which is an upper limit, the fastest has a log10 rate of 4.3 per site per second at 150 °C in r²SCAN+rVV10.", "rates": {"celsius": [150, 250, 350], "gas_pressure_Pa": 10, "log10_collisions_with_a_site_per_second": [4.3, 4.3, 4.2], "the_whole_molecule": {"vibrations": "estimated", "entropy_of_adsorption_J_per_mol_K_at_250_C_and_1_bar": -141, "desorption": {"log10_prefactor_per_second_at_250_C": 15.4, "arrhenius_activation_energy_eV_at_250_C": {"r²SCAN+rVV10": 1.42, "rev-vdW-DF2": 1.25, "optB88-vdW": 1.43}, "log10_rate_constant_per_second": {"r²SCAN+rVV10": [-1.6, 1.7, 3.9], "rev-vdW-DF2": [0.5, 3.3, 5.3], "optB88-vdW": [-1.6, 1.6, 3.8], "spread": [2.1, 1.7, 1.5]}}, "log10_share_of_sites_taken_if_it_did_not_react": {"r²SCAN+rVV10": [0.0, 0.0, -0.2], "rev-vdW-DF2": [0.0, 0.0, -1.1], "optB88-vdW": [0.0, 0.0, -0.2], "spread": [0.0, 0.0, 0.9]}}, "reactions": [{"equation": "RuO₄ → RuO₃* + O*"}, {"equation": "[C₅H₃N]H* + RuO₄ → [C₅H₃N]ORuO₂(OH)*, where the inhibitor's group is in square brackets", "vibrations": "estimated", "over_its_transition_state_from_the_bound_molecule": {"log10_prefactor_per_second_at_250_C": 10.9, "arrhenius_activation_energy_eV_at_250_C": {"r²SCAN+rVV10": 0.86, "rev-vdW-DF2": 0.85, "optB88-vdW": 0.89}, "log10_rate_constant_per_second": {"r²SCAN+rVV10": [0.6, 2.6, 3.9], "rev-vdW-DF2": [0.8, 2.7, 4.0], "optB88-vdW": [0.3, 2.3, 3.7], "spread": [0.5, 0.4, 0.3]}}, "log10_reverse_rate_constant_per_second": {"r²SCAN+rVV10": [-9.7, -5.4, -2.5], "rev-vdW-DF2": [-5.9, -2.4, 0.0], "optB88-vdW": [-6.3, -2.7, -0.2], "spread": [3.8, 3.0, 2.5]}, "log10_chance_that_a_colliding_molecule_reacts_before_it_leaves": {"r²SCAN+rVV10": [0.0, 0.0, -0.3], "rev-vdW-DF2": [-0.2, -0.7, -1.6], "optB88-vdW": [0.0, -0.1, -0.5], "spread": [0.2, 0.7, 1.3]}, "log10_rate_per_site_per_second_if_it_were_the_only_reaction": {"r²SCAN+rVV10": [0.6, 2.6, 3.6], "rev-vdW-DF2": [0.8, 2.6, 2.6], "optB88-vdW": [0.3, 2.3, 3.3], "spread": [0.5, 0.3, 1.0]}}, {"equation": "RuO₄ → RuO₄*, between the inhibitors"}]}}, "on_the_layer_with_one_molecule_missing": {"the_layer_alone": {"room_above_the_roomiest_site_Å": 2.6, "work_function_eV": 2.7, "dipole_e_Å": 2.11}, "binding": {"doubts": ["Some of these results are doubtful; see the notes after them."], "value": {"quantity": "adsorption energy of the whole precursor, which is negative where it binds", "eV": {"r²SCAN+rVV10": -4.26, "optB88-vdW": -3.66, "rev-vdW-DF2": -3.53}, "agreement": "The slab's 3 methods with dispersion agree on the sign, and span 0.73 eV, or 17% of r²SCAN+rVV10's value."}, "held_by": "bonding of its O to the face's Ru and bonding of its Ru to the face's Ru", "shortest_distances_Å": {"its O to the face's Ru": 1.91}, "height_of_its_Ru_above_the_undisturbed_layer's_highest_heavy_atom_Å": -1.6, "bader_charge_of_the_bound_molecule_e": -1.99, "notes_on_the_results": {"doubts": ["The search met a form of the layer that lies 0.22 eV below the one that it was given, and its energies count from that.", "The search moved inhibitors by up to 2.1 Å across the face, and the energies include that. No barrier to those moves was calculated, so the layer may block more than this shows."]}}, "reactions": [{"sort": "scission of its Ru–O bond", "equation": "RuO₄ → RuO₃* + O*"}], "not_searched": ["No further reaction was searched, since in the learned potential the precursor reacts freely with the face itself."], "note_on_the_rates": "The bound precursor hardly leaves at these temperatures, so its metal is taken up however slowly it then reacts.", "rates": {"celsius": [150, 250, 350], "gas_pressure_Pa": 10, "log10_collisions_with_a_site_per_second": [4.3, 4.3, 4.2], "the_whole_molecule": {"vibrations": "estimated", "entropy_of_adsorption_J_per_mol_K_at_250_C_and_1_bar": -185, "desorption": {"log10_prefactor_per_second_at_250_C": 17.7, "arrhenius_activation_energy_eV_at_250_C": {"r²SCAN+rVV10": 4.25, "rev-vdW-DF2": 3.52, "optB88-vdW": 3.65}, "log10_rate_constant_per_second": {"r²SCAN+rVV10": [-32.9, -23.2, -16.6], "rev-vdW-DF2": [-24.2, -16.2, -10.7], "optB88-vdW": [-25.7, -17.4, -11.8], "spread": [8.7, 7.0, 5.9]}}, "log10_share_of_sites_taken_if_it_did_not_react": {"r²SCAN+rVV10": [0.0, 0.0, 0.0], "rev-vdW-DF2": [0.0, 0.0, 0.0], "optB88-vdW": [0.0, 0.0, 0.0], "spread": [0.0, 0.0, 0.0]}}, "reactions": [{"equation": "RuO₄ → RuO₃* + O*"}]}}, "run_times": ["annealing of the layer with the learned potential PET-MAD and D3(BJ), 2 runs (170 to 180 atoms): 344 to 862 s each on 16 vCPUs (Intel Xeon).", "search for the precursor's poses on the layer with the learned potential PET-MAD and D3(BJ), 2 runs (175 to 185 atoms): 650 to 926 s each on 16 vCPUs (AMD EPYC, Intel Xeon).", "search for the precursor's reaction in the layer with the learned potential PET-MAD and D3(BJ), 3 runs (175 to 185 atoms): 2,074 to 4,606 s each on 16 vCPUs (AMD EPYC, Intel Xeon).", "r²SCAN+rVV10 relaxation of a molecule in the DFT code, with the learned potential PET-MAD choosing the steps (5 atoms): 27 s on 8 vCPUs (AMD EPYC).", "r²SCAN+rVV10 single point of a molecule in the DFT code, with a search for lower electronic states (5 atoms): 35 s on 8 vCPUs (AMD EPYC).", "r²SCAN+rVV10 relaxation, with the learned potential PET-MAD choosing the steps, 12 runs (170 to 185 atoms): 88 to 2,553 s each on 16 vCPUs (AMD EPYC, Intel Xeon).", "anneals by molecular dynamics, and relaxations with a learned potential, and not DFT, 6 runs (175 to 185 atoms): 108 to 181 s each on one shared H100.", "r²SCAN+rVV10 single point, with a search for lower electronic states, 12 runs (170 to 185 atoms): 1,948 to 6,743 s each on 16 vCPUs (AMD EPYC, Intel Xeon).", "r²SCAN+rVV10 relaxation, with the learned potential PET-MAD choosing the steps, 3 runs (185 atoms): 654 to 2,726 s each on 32 vCPUs (AMD EPYC, Intel Xeon).", "r²SCAN+rVV10 single point, with a search for lower electronic states, 5 runs (185 atoms): 1,016 to 1,365 s each on 32 vCPUs (AMD EPYC, Intel Xeon).", "r²SCAN+rVV10 held relaxation, with the learned potential PET-MAD choosing the steps (185 atoms): 557 s on 16 vCPUs (Intel Xeon).", "r²SCAN+rVV10 held relaxation, with the learned potential PET-MAD choosing the steps (185 atoms): 870 s on 32 vCPUs (AMD EPYC).", "r²SCAN+rVV10 search for a saddle in the DFT code, with the learned potential PET-MAD choosing the steps, 5 runs (175 to 185 atoms): 558 to 3,225 s each on 16 vCPUs (AMD EPYC, Intel Xeon).", "r²SCAN+rVV10 search for a saddle in the DFT code, with the learned potential PET-MAD choosing the steps (185 atoms): 1,434 s on 32 vCPUs (Intel Xeon).", "rev-vdW-DF2 single point, with a search for lower electronic states, 5 runs (170 to 180 atoms): 1,101 to 1,305 s each on 16 vCPUs (AMD EPYC, Intel Xeon).", "optB88-vdW single point, with a search for lower electronic states, 5 runs (170 to 180 atoms): 1,007 to 1,918 s each on 16 vCPUs (AMD EPYC, Intel Xeon).", "rev-vdW-DF2 single point of a molecule in the DFT code, with a search for lower electronic states (5 atoms): 14 s on 8 vCPUs (AMD EPYC).", "optB88-vdW single point of a molecule in the DFT code, with a search for lower electronic states (5 atoms): 13 s on 8 vCPUs (AMD EPYC).", "rev-vdW-DF2 single point, with a search for lower electronic states, 7 runs (185 atoms): 620 to 934 s each on 32 vCPUs (AMD EPYC, Intel Xeon).", "optB88-vdW single point, with a search for lower electronic states, 7 runs (185 atoms): 406 to 953 s each on 32 vCPUs (AMD EPYC, Intel Xeon)."]}